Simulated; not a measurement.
{"formula": "Mg2SbN3", "space_group": "Cmc2_1", "property": "point defect", "of": {"defect": "Li on Mg's site"}, "method": {"name": "r²SCAN supercell at one k-point, searched from several starting structures in PBEsol, corrected for its size, and set against HSE06's band edges", "program": "VASP 6.6.1, with our DFT code for the band edges and the permittivity, and pydefect 0.10.1 for the correction", "known_error": "Twenty-four acceptors' levels were 0.26 eV from measured ones on average, and mostly too deep, and localised holes were up to 0.8 eV too deep; formation energies were 0.5 eV off for Schottky and Frenkel pairs, nearly all in halides, and a like calculation of neutral oxygen vacancies was 0.8 eV off."}, "notes": ["Charges from +3 to −1 were calculated, in a supercell of 72 atoms whose images lie 10.3 Å apart. There, at one mean-value k-point, away from Γ, VASP relaxed 16 defect structures with PBEsol, and then, with r²SCAN, the best at each charge that the defect held. A relaxation stops, often at its first step in the second functional, once it is predicted to gain under 4 meV more in the first or 8 meV in the second, and that gain is counted. One that runs out of steps may have up to 50 meV left. The size correction (after Kumagai and Oba) uses a static permittivity of 8.1 to 10.4 by axis.", "The remaining notes are on the crystal's structure and ground state.", "The gap in r²SCAN is typically 20 to 30% too narrow, by our tests."], "caution": "Some of these results are doubtful; see the notes after them.", "values": {"host_band_gap_eV": 2.7, "stable_charges": [1, 0, -1], "further_charges_may_be_stable": true, "transition_levels": [{"charges": "+1/0", "above_valence_band_eV": 0.84, "below_conduction_band_eV": 1.86}, {"charges": "0/-1", "above_valence_band_eV": 1.02, "below_conduction_band_eV": 1.68, "kind": "hole localised at the defect"}], "formation_energy_with_fermi_level_at_valence_band_top_eV": {"+1": 1.55, "0": 2.39, "-1": 3.41}, "formation_energy_with_fermi_level_in_mid_gap_eV": 2.06, "growth_for_these_energies": {"chemical_potentials_from_elements_at_0_K_eV": {"Li": -1.0, "Mg": -1.49}, "in_equilibrium_with": ["elemental Sb", "solid Mg₃N₂ from the Materials Project", "solid Li₂Sb from the Materials Project"]}, "unpaired_electrons": {"+1": 0, "0": 1, "-1": 0}, "capture_of_a_carrier": {"charge_before": 0, "captures": "electron", "zero_phonon_line_eV": 1.68, "relaxation_energy_eV": 0.61, "mean_phonon_energy_meV": 57, "huang_rhys_factor": 10.6, "classical_barrier_to_nonradiative_capture_eV": 0.47, "emission_peak_if_radiative_eV": 1.07, "emission_width_at_300_K_eV": 0.49}}, "structure": {"cell": {"a": 10.257, "b": 5.897, "c": 5.357}, "sites": [["Mg", "8b", 0.1703, 0.1622, 0], ["Sb", "4a", 0, 0.3244, 0.4942], ["N", "4a", 0, 0.347, 0.8752], ["N", "8b", 0.1606, 0.1745, 0.3893]], "relaxed_in": "r²SCAN", "starting_structure": "a calculated one from the Materials Project"}, "ground_state": {"method": "r²SCAN", "program": "our DFT code", "energy_above_hull_meV_per_atom": 0, "magnetic_order": "none"}, "notes_on_the_results": {"notes": ["Aligned by the mean electrostatic potential, HSE06's valence-band top lies 0.56 eV below r²SCAN's, and its conduction-band bottom 0.16 eV above r²SCAN's, whose gap is 1.99 eV with the supercell's settings. These values leave out spin–orbit coupling, which hardly changes the ground state's gap. Unless it is said below, a deep level stays put while those edges move, so its depth changes by that edge's shift.", "At the level (0/−1) the hole is localised on a single N (one with 1 Li, 2 Mg and 1 Sb neighbours). Its energy is taken from the orbital that it empties, in the distorted cell with that orbital filled, since r²SCAN would spread it out, and moves with the valence-band top from r²SCAN to HSE06. It isn't clear whether one of its orbitals shifts with a band edge from r²SCAN to HSE06, which leaves its level (+2/+1) unsettled.", "At a charge of −1, it has 4 N at 2.08 to 2.21 Å, where Mg had 4 N at 2.07 to 2.16 Å. At a charge of +1, it has 4 N at 1.97 to 2.36 Å, where Mg had 4 N at 2.07 to 2.16 Å, and lies 0.5 Å off the site, and one N atom has moved 1.7 Å off its site, and two N have formed a bond of 1.15 Å. At a charge of +2, with one unpaired electron and 75% of the atoms' spin on three N and one Sb, it has 3 N at 1.94 to 2.00 Å, where Mg had 4 N at 2.07 to 2.16 Å (of which 1 N is now 2.43 Å away), and lies 0.6 Å off the site, and one N atom has moved 1.8 Å off its site, and two N have formed a bond of 1.14 Å. At a charge of 0 the defect has the localised hole. 65% of its orbital is on one N. The N's bond to Sb, of 1.94 Å, lengthens by 0.06 Å, its 2 bonds to Mg, of 2.04 Å, lengthen by 0.04 Å, and its bond to Li, of 2.09 Å, lengthens by 0.36 Å. The N moves 0.19 Å relative to those neighbours.", "By these energies the crystal can't form from N₂ at 1000 K and 1 bar (−1.03 eV for N), so the growth that needs the least of that gas is taken, whether or not it is the best.", "At a charge of 0 the defect can capture an electron from the conduction-band bottom, which frees 1.68 eV. The atoms then move, by 1.6 amu^½ Å in mass-weighted distance, and give 0.61 eV to phonons, so the emission peaks at 1.07 eV. Of that relaxation, 0.16 eV is the correction for the cell's size, mostly for the ions' polarisation beyond it. The motion and its forces are only those within the cell. By the forces that set off that motion, the phonons' mean energy is 57 meV, and so the Huang–Rhys factor is 11. That makes the band 0.44 eV wide at half its height in the cold, and 0.49 eV at 300 K. The two states' parabolas cross 0.47 eV up, which is the classical barrier to capture without light. Any error in HSE06's gap passes into these energies. Stiff modes rule the phonons' mean energy, so the Huang–Rhys factor is a lower bound. In our tests in GaN, this method's emission peaks were 0.15 to 0.9 eV too low.", "At a charge of +2 the last hole lies on the host, is repelled by the defect, and is bound by less than the valence-band top moves from r²SCAN to HSE06, so that charge isn't counted. Whether a charge more positive than +1 is stable isn't known, since that turns on an energy that this method can't give.", "These numbers aren't settled, and are only for information. With the Fermi level at the valence-band top, the formation energy came out at 1.66 eV at a charge of +3 and 1.08 eV at +2. Counted from the valence-band top, the runs put the level (+2/+1) at 0.47 eV.", "The charge 0 is stable by only 0.09 eV, which is within this method's error, so it may not be stable at all. This Li has no valence electron left to give once the defect's charge is −1, so at +1 the further holes are on the host's atoms. Only the nearest neighbours are listed, so longer bonds may be left out. HSE06 often makes so wide a gap too narrow, by a few tenths of an eV or, in the widest, by over 2 eV, so levels may lie further from one edge or both than is given, and one just inside the true gap may be missed. The edges' error also passes into the formation energies of charged states, and of those with a shallow or localised carrier.", "The remaining notes are on the crystal's structure and ground state.", "An estimate puts this formula's other structure higher. It rests on a stored DFT result in our DFT code's r²SCAN+rVV10, shifted by a fit to the scale of our DFT code's r²SCAN. Only the shift depends on a structure that a learned potential relaxed."]}, "run_times": {"this_property": ["Our DFT code, r²SCAN single point (12 atoms, 72 k-points): 8 s on 4 vCPUs (AMD EPYC).", "Our DFT code, HSE06 single point with band energies (12 atoms, 64 k-points, bands at 2 k-points): 38 s on 16 vCPUs (AMD EPYC).", "Our DFT code, r²SCAN single point with band energies (12 atoms, 150 k-points, bands at 4 k-points): 11 s on 4 vCPUs (AMD EPYC).", "Our DFT code, r²SCAN DFPT Γ-point phonons, permittivity and Born charges with their ground state (12 atoms, 96 k-points, further k-points of its own for the field's response): 3.0 min on 4 vCPUs (Intel Xeon Platinum 8488C).", "pydefect, finite-size charge corrections, 24 runs: 2 to 4 s each on 4 vCPUs (AMD EPYC), summing to 59 s.", "Its runs, timed or not, include those on the perfect crystal, and any on an element, but not those behind its hull of competing phases."]}}